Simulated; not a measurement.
{"material": "amorphous Hf₂Ta₂O₉ on GaN", "family": "amorphous insulators on GaN and silicon carbide", "design": {"channel": "GaN", "host": "Hf", "guest": "Ta", "share": 0.5, "nitrogen": 0}, "what": "one cell of amorphous Hf₂Ta₂O₉", "formula": "Hf16Ta16O72", "method": "Quenched from the melt with the learned potential PET-MAD, which also gave the vibrations, and relaxed with its cell in r²SCAN (our DFT code). The gap with vibrations is from one snapshot, so its difference from the gap at rest is noisy. A gap is at Γ. It passes over one filled level for every 20 anions, and up to as many empty ones that are spread over fewer than ten atoms. The optical permittivity is from r²SCAN in VASP.", "check_against_measurements": {"summary": "Barriers for holes were compared with 18 photoemission values from three groups, mostly of simple oxides on GaN. A change of insulator within one group's values was 0.63 eV off, against 1.03 eV for predicting no change, but among the metal oxides alone it was hardly better than predicting no change. Barriers for electrons failed the same check (1.6 eV off, no better than no change), and oxynitrides, the interface's own dipole and the other properties are unchecked.", "properties": {"barrier for holes": {"bar": "missed, with an error in a change of 0.63 eV, where 0.5 was allowed and predicting no change gives 1.03", "least_change_taken_as_resolved": "0.65 eV"}}, "failed": {"barrier for electrons": "an error in a change of 1.63 eV, against a bar of 0.50 and 1.60 for predicting no change"}}, "known_limit": "Against 12 measured cases on GaN and SiC, ten of this method's conduction edges were within about 0.8 eV, as often high as low. MgO's was about 3 eV too low, and that of an oxide of Al and Ti 1.5 eV too high. So a change in the barrier for electrons between insulators was no better than predicting none.", "caveats": ["By our own rule, a cell is partly crystallised if its cations' strongest Bragg peak is over half a perfect crystal's. Glassy ones have 0.15 to 0.4 of it, and some lie between.", "The hybrid's gaps of these glasses can miss those of real films by about 2 eV either way. Silica's is 9.9 eV against a measured 8.9 (Afanas'ev and Stesmans, 2000), and MgO's barriers on GaN are 2.3 eV for holes and 0.1 for electrons, against a measured 1.2 and 2.8 (Supardan and colleagues, 2019)."], "quench_ps": 14.4, "partly_crystallised": false, "density_g_cm3": 7.466, "optical_permittivity_zz": 3.847, "gap_ev": {"r2scan": 4.182, "hse06": 5.287, "dielectric_dependent_pbe0": 6.153, "dielectric_dependent_pbe0_with_vibrations": 6.089}, "cations": {"Hf": {"anions_around": 6.062, "median_bond_angstrom": 2.108}, "Ta": {"anions_around": 5.438, "median_bond_angstrom": 1.937}}, "largest_force_left_ev_angstrom": 0.018, "structure_from_learned_potential": {"lattice_angstrom": [[11.509, 0.0, 0.0], [0.0, 11.509, 0.0], [0.0, 0.0, 11.509]], "sites_fractional": [["O", 0.4675, 0.7072, 0.4104], ["Hf", 0.8318, 0.4965, 0.4513], ["Ta", 0.8238, 0.806, 0.3308], ["Hf", 0.2559, 0.9084, 0.2023], ["O", 0.7305, 0.5453, 0.0029], ["O", 0.0718, 0.3879, 0.1681], ["O", 0.8649, 0.9757, 0.9215], ["Hf", 0.516, 0.3916, 0.3196], ["Hf", 0.7819, 0.233, 0.6246], ["O", 0.2253, 0.5691, 0.3161], ["O", 0.8605, 0.8865, 0.1842], ["O", 0.9254, 0.2703, 0.9466], ["Hf", 0.3319, 0.0383, 0.6168], ["Ta", 0.3123, 0.3094, 0.5827], ["O", 0.7928, 0.3524, 0.7748], ["O", 0.4906, 0.6078, 0.611], ["O", 0.3449, 0.0655, 0.2326], ["O", 0.5536, 0.9353, 0.9286], ["Ta", 0.3537, 0.2092, 0.1654], ["O", 0.3181, 0.3233, 0.2833], ["Ta", 0.3555, 0.6651, 0.2938], ["Hf", 0.7573, 0.9661, 0.5815], ["O", 0.4359, 0.4038, 0.4913], ["O", 0.9894, 0.0597, 0.4857], ["O", 0.6397, 0.0354, 0.6936], ["O", 0.8443, 0.3357, 0.5097], ["O", 0.0629, 0.9794, 0.7743], ["O", 0.432, 0.5364, 0.2207], ["O", 0.7412, 0.2573, 0.1691], ["Hf", 0.0597, 0.2605, 0.0606], ["O", 0.9295, 0.5659, 0.6019], ["O", 0.7328, 0.7037, 0.2291], ["Ta", 0.5051, 0.772, 0.5614], ["O", 0.6909, 0.149, 0.9314], ["O", 0.3513, 0.4353, 0.9899], ["O", 0.7213, 0.5375, 0.5989], ["O", 0.6314, 0.4788, 0.1919], ["Hf", 0.9709, 0.9409, 0.0734], ["O", 0.7641, 0.8549, 0.764], ["O", 0.8109, 0.6827, 0.4481], ["O", 0.1211, 0.3362, 0.9028], ["O", 0.3086, 0.9452, 0.0286], ["Ta", 0.489, 0.6339, 0.7923], ["O", 0.8635, 0.0673, 0.6883], ["O", 0.9034, 0.507, 0.8673], ["O", 0.2011, 0.412, 0.5095], ["Hf", 0.702, 0.1307, 0.3107], ["O", 0.2548, 0.8002, 0.3572], ["O", 0.6104, 0.0827, 0.1673], ["Hf", 0.1238, 0.8442, 0.4588], ["O", 0.1428, 0.9848, 0.3304], ["O", 0.8495, 0.482, 0.2775], ["Ta", 0.9728, 0.357, 0.8171], ["O", 0.9398, 0.708, 0.7777], ["O", 0.0208, 0.489, 0.4222], ["O", 0.6223, 0.3059, 0.6222], ["O", 0.1105, 0.8671, 0.1318], ["O", 0.4042, 0.1767, 0.5474], ["O", 0.4229, 0.9103, 0.541], ["Hf", 0.2463, 0.4621, 0.8604], ["O", 0.3325, 0.3649, 0.7283], ["O", 0.8724, 0.1264, 0.2965], ["O", 0.6119, 0.3721, 0.9625], ["O", 0.5794, 0.241, 0.3539], ["O", 0.4825, 0.7866, 0.7319], ["Ta", 0.5781, 0.4538, 0.5813], ["Ta", 0.9867, 0.6416, 0.9372], ["Ta", 0.7106, 0.476, 0.8558], ["Ta", 0.6297, 0.2149, 0.0665], ["O", 0.6629, 0.8012, 0.5717], ["O", 0.0272, 0.1009, 0.1361], ["Hf", 0.1505, 0.4118, 0.3191], ["O", 0.6403, 0.4658, 0.4217], ["O", 0.227, 0.2129, 0.0716], ["Hf", 0.5025, 0.483, 0.057], ["O", 0.7028, 0.6327, 0.7916], ["Hf", 0.695, 0.9978, 0.8498], ["O", 0.5132, 0.6222, 0.9533], ["O", 0.5613, 0.4738, 0.7643], ["O", 0.1421, 0.6865, 0.5507], ["Hf", 0.0476, 0.0918, 0.6435], ["O", 0.3585, 0.765, 0.1697], ["O", 0.1793, 0.9617, 0.5773], ["Ta", 0.4137, 0.0142, 0.9363], ["O", 0.4467, 0.1542, 0.0134], ["O", 0.9777, 0.2534, 0.6904], ["O", 0.9084, 0.8523, 0.6125], ["O", 0.2013, 0.183, 0.6265], ["O", 0.4957, 0.3108, 0.1489], ["O", 0.1323, 0.5818, 0.9378], ["Ta", 0.0268, 0.1055, 0.3314], ["O", 0.0015, 0.8123, 0.9429], ["O", 0.3552, 0.0366, 0.7862], ["O", 0.7406, 0.9294, 0.3941], ["Ta", 0.9336, 0.8808, 0.794], ["Ta", 0.087, 0.5369, 0.5708], ["Hf", 0.8048, 0.6931, 0.6502], ["O", 0.9807, 0.8164, 0.3714], ["O", 0.1014, 0.2422, 0.3559], ["O", 0.734, 0.1199, 0.4972], ["O", 0.1009, 0.4668, 0.7238], ["O", 0.9223, 0.6215, 0.0831], ["O", 0.3336, 0.5989, 0.7922], ["Ta", 0.7728, 0.5625, 0.1638]]}, "structure_after_r2scan": {"lattice_angstrom": [[11.912, 0.09, 0.039], [0.09, 11.274, 0.155], [0.039, 0.155, 11.435]], "sites_fractional": [["O", 0.4551, 0.71, 0.4167], ["Hf", 0.8317, 0.495, 0.4553], ["Ta", 0.8268, 0.804, 0.3247], ["Hf", 0.2528, 0.9065, 0.195], ["O", 0.7686, 0.4807, 0.0086], ["O", 0.0695, 0.3882, 0.1621], ["O", 0.8652, 0.9814, 0.9162], ["Hf", 0.5306, 0.3953, 0.3269], ["Hf", 0.7794, 0.225, 0.6369], ["O", 0.2155, 0.5693, 0.3107], ["O", 0.8679, 0.8978, 0.1804], ["O", 0.9424, 0.256, 0.939], ["Hf", 0.3291, 0.0438, 0.6137], ["Ta", 0.3111, 0.3197, 0.5805], ["O", 0.7978, 0.3499, 0.7827], ["O", 0.492, 0.6095, 0.6176], ["O", 0.3443, 0.0604, 0.2343], ["O", 0.553, 0.9367, 0.9258], ["Ta", 0.3461, 0.2083, 0.1665], ["O", 0.2889, 0.3122, 0.2796], ["Ta", 0.345, 0.6629, 0.3021], ["Hf", 0.7604, 0.9612, 0.5816], ["O", 0.4432, 0.4115, 0.4922], ["O", 0.9978, 0.0313, 0.4753], ["O", 0.668, 0.0643, 0.7051], ["O", 0.835, 0.3328, 0.517], ["O", 0.0648, 0.9772, 0.7596], ["O", 0.4246, 0.5275, 0.2361], ["O", 0.723, 0.2617, 0.1784], ["Hf", 0.0699, 0.2611, 0.0539], ["O", 0.9259, 0.562, 0.6046], ["O", 0.7439, 0.7067, 0.2174], ["Ta", 0.5072, 0.7766, 0.5613], ["O", 0.6912, 0.1492, 0.9451], ["O", 0.3408, 0.4343, 0.9954], ["O", 0.7183, 0.5402, 0.6032], ["O", 0.625, 0.4933, 0.1857], ["Hf", 0.9739, 0.9456, 0.0658], ["O", 0.7636, 0.8591, 0.763], ["O", 0.8072, 0.6825, 0.4457], ["O", 0.1274, 0.3359, 0.8957], ["O", 0.3174, 0.9405, 0.0243], ["Ta", 0.4845, 0.6324, 0.7968], ["O", 0.879, 0.0577, 0.678], ["O", 0.9319, 0.5051, 0.8634], ["O", 0.202, 0.4214, 0.5033], ["Hf", 0.7026, 0.1291, 0.3183], ["O", 0.2463, 0.8021, 0.3553], ["O", 0.6101, 0.0743, 0.1794], ["Hf", 0.1128, 0.8585, 0.4489], ["O", 0.1379, 0.9887, 0.3138], ["O", 0.8431, 0.4762, 0.2779], ["Ta", 0.9821, 0.3549, 0.8119], ["O", 0.9379, 0.7125, 0.7774], ["O", 0.0137, 0.4872, 0.4211], ["O", 0.6254, 0.3057, 0.6326], ["O", 0.1138, 0.8726, 0.119], ["O", 0.4, 0.1845, 0.5438], ["O", 0.4307, 0.9206, 0.5438], ["Hf", 0.2431, 0.4687, 0.8611], ["O", 0.3309, 0.3743, 0.7265], ["O", 0.869, 0.1414, 0.3039], ["O", 0.5918, 0.371, 0.9717], ["O", 0.5805, 0.2368, 0.3663], ["O", 0.4883, 0.7889, 0.7343], ["Ta", 0.5813, 0.4555, 0.5858], ["Ta", 0.9913, 0.6444, 0.9344], ["Ta", 0.7042, 0.4588, 0.8642], ["Ta", 0.6189, 0.2096, 0.0766], ["O", 0.6606, 0.8037, 0.572], ["O", 0.0221, 0.1063, 0.1376], ["Hf", 0.1411, 0.4115, 0.3152], ["O", 0.6473, 0.4672, 0.425], ["O", 0.2276, 0.1987, 0.065], ["Hf", 0.485, 0.4804, 0.0666], ["O", 0.721, 0.6181, 0.8074], ["Hf", 0.6977, 0.9977, 0.8601], ["O", 0.526, 0.6143, 0.9565], ["O", 0.56, 0.4747, 0.7684], ["O", 0.13, 0.6938, 0.5456], ["Hf", 0.0534, 0.0943, 0.6277], ["O", 0.3525, 0.7559, 0.1696], ["O", 0.1858, 0.967, 0.5686], ["Ta", 0.4168, 0.0177, 0.9337], ["O", 0.4486, 0.1548, 0.0174], ["O", 0.9791, 0.2537, 0.6816], ["O", 0.9, 0.845, 0.6066], ["O", 0.2027, 0.1917, 0.6236], ["O", 0.4872, 0.3086, 0.1633], ["O", 0.1365, 0.588, 0.9403], ["Ta", 0.0188, 0.1099, 0.3227], ["O", 0.0037, 0.8201, 0.9342], ["O", 0.359, 0.0436, 0.7831], ["O", 0.7467, 0.931, 0.3909], ["Ta", 0.9327, 0.8894, 0.7851], ["Ta", 0.081, 0.5413, 0.5651], ["Hf", 0.8048, 0.6879, 0.6584], ["O", 0.9796, 0.8063, 0.3627], ["O", 0.0842, 0.2438, 0.3713], ["O", 0.7393, 0.1197, 0.5005], ["O", 0.1074, 0.47, 0.7172], ["O", 0.9134, 0.628, 0.074], ["O", 0.3345, 0.6094, 0.8017], ["Ta", 0.7738, 0.5546, 0.1588]]}, "run_times": ["r²SCAN and HSE06 on the channel's crystal in our DFT code (4 atoms): 11 s on 16 vCPUs (Intel Xeon).", "melt, quench and vibrations of the glass with PET-MAD, 6 runs (104 atoms): 1,534 to 1,599 s each on 4 vCPUs (AMD EPYC).", "r²SCAN relaxation of the glass in our DFT code, 6 runs (104 atoms): 231 to 659 s each on 16 vCPUs (AMD EPYC, Intel Xeon).", "levels of the glass in our DFT code, once with HSE06 and twice with dielectric-dependent PBE0, 6 runs (104 atoms): 315 to 992 s each on 16 vCPUs (AMD EPYC, Intel Xeon).", "melt and quench of the insulator on the channel with PET-MAD, 10 runs (281 atoms): 698 to 1,864 s each on 16 vCPUs (AMD EPYC, Intel Xeon).", "r²SCAN relaxation of the stack in our DFT code, 10 runs (371 atoms): 415 to 706 s each on 16 vCPUs (AMD EPYC, Intel Xeon)."]}